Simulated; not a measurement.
{"material": "amorphous Be₀.₇La₀.₃O₁.₁₅ on 4H-SiC", "family": "amorphous insulators on GaN and silicon carbide", "design": {"channel": "4H-SiC", "host": "Be", "guest": "La", "share": 0.3, "nitrogen": 0}, "what": "one cell of amorphous Be₀.₇La₀.₃O₁.₁₅", "formula": "Be42La18O69", "method": "Quenched from the melt with the learned potential PET-MAD, which also gave the vibrations, and relaxed with its cell in r²SCAN (our DFT code). The gap with vibrations is from one snapshot, so its difference from the gap at rest is noisy. A gap is at Γ. It passes over one filled level for every 20 anions, and up to as many empty ones that are spread over fewer than ten atoms. The optical permittivity is from r²SCAN in VASP.", "check_against_measurements": {"summary": "Barriers for holes were compared with 18 photoemission values from three groups, mostly of simple oxides on GaN. A change of insulator within one group's values was 0.63 eV off, against 1.03 eV for predicting no change, but among the metal oxides alone it was hardly better than predicting no change. Barriers for electrons failed the same check (1.6 eV off, no better than no change), and oxynitrides, the interface's own dipole and the other properties are unchecked.", "properties": {"barrier for holes": {"bar": "missed, with an error in a change of 0.63 eV, where 0.5 was allowed and predicting no change gives 1.03", "least_change_taken_as_resolved": "0.65 eV"}}, "failed": {"barrier for electrons": "an error in a change of 1.63 eV, against a bar of 0.50 and 1.60 for predicting no change"}}, "known_limit": "Against 12 measured cases on GaN and SiC, ten of this method's conduction edges were within about 0.8 eV, as often high as low. MgO's was about 3 eV too low, and that of an oxide of Al and Ti 1.5 eV too high. So a change in the barrier for electrons between insulators was no better than predicting none.", "caveats": ["By our own rule, a cell is partly crystallised if its cations' strongest Bragg peak is over half a perfect crystal's. Glassy ones have 0.15 to 0.4 of it, and some lie between.", "The hybrid's gaps of these glasses can miss those of real films by about 2 eV either way. Silica's is 9.9 eV against a measured 8.9 (Afanas'ev and Stesmans, 2000), and MgO's barriers on GaN are 2.3 eV for holes and 0.1 for electrons, against a measured 1.2 and 2.8 (Supardan and colleagues, 2019)."], "quench_ps": 14.7, "partly_crystallised": false, "density_g_cm3": 4.586, "optical_permittivity_zz": 3.455, "gap_ev": {"r2scan": 4.645, "hse06": 5.884, "dielectric_dependent_pbe0": 7.013, "dielectric_dependent_pbe0_with_vibrations": 6.827}, "cations": {"Be": {"anions_around": 3.738, "median_bond_angstrom": 1.628}, "La": {"anions_around": 7.556, "median_bond_angstrom": 2.529}}, "largest_force_left_ev_angstrom": 0.056, "structure_from_learned_potential": {"lattice_angstrom": [[11.289, 0.0, 0.0], [0.0, 11.289, 0.0], [0.0, 0.0, 11.289]], "sites_fractional": [["La", 0.4671, 0.8494, 0.7033], ["O", 0.4381, 0.2796, 0.2458], ["O", 0.1829, 0.0071, 0.0108], ["O", 0.8205, 0.5527, 0.884], ["Be", 0.2703, 0.626, 0.5054], ["O", 0.5408, 0.5892, 0.3981], ["O", 0.923, 0.7346, 0.3778], ["La", 0.5918, 0.1345, 0.1702], ["O", 0.3021, 0.7361, 0.5835], ["Be", 0.2468, 0.2248, 0.3766], ["La", 0.995, 0.3414, 0.3489], ["La", 0.4939, 0.6373, 0.2], ["La", 0.7874, 0.3732, 0.0916], ["Be", 0.5501, 0.2017, 0.7232], ["Be", 0.664, 0.828, 0.1312], ["Be", 0.525, 0.594, 0.7825], ["O", 0.9053, 0.5021, 0.1913], ["O", 0.6124, 0.4259, 0.2564], ["Be", 0.3301, 0.2086, 0.1818], ["Be", 0.6189, 0.8023, 0.9396], ["O", 0.1372, 0.9114, 0.64], ["O", 0.9818, 0.7671, 0.0343], ["O", 0.4765, 0.2893, 0.8153], ["O", 0.1954, 0.2063, 0.2502], ["Be", 0.5837, 0.4172, 0.573], ["Be", 0.2806, 0.6363, 0.8897], ["O", 0.3805, 0.0719, 0.1757], ["La", 0.7762, 0.583, 0.3336], ["O", 0.3624, 0.1624, 0.4273], ["O", 0.8157, 0.2611, 0.5013], ["O", 0.2559, 0.7403, 0.9885], ["Be", 0.925, 0.1804, 0.5567], ["O", 0.7084, 0.6887, 0.5191], ["O", 0.185, 0.8552, 0.4127], ["La", 0.2721, 0.1581, 0.896], ["Be", 0.6718, 0.8213, 0.5051], ["O", 0.3469, 0.7992, 0.2032], ["O", 0.6646, 0.8747, 0.636], ["O", 0.8466, 0.4391, 0.6848], ["O", 0.0249, 0.1329, 0.459], ["Be", 0.7699, 0.3739, 0.5862], ["Be", 0.848, 0.8333, 0.3082], ["O", 0.4717, 0.1449, 0.6262], ["O", 0.3003, 0.9682, 0.7965], ["O", 0.6617, 0.5451, 0.0556], ["O", 0.174, 0.6511, 0.7853], ["Be", 0.5933, 0.0497, 0.8955], ["O", 0.6916, 0.4538, 0.4903], ["Be", 0.8862, 0.841, 0.964], ["O", 0.6098, 0.9423, 0.2071], ["O", 0.0456, 0.4342, 0.8923], ["O", 0.4894, 0.3674, 0.4679], ["Be", 0.0912, 0.2558, 0.7497], ["O", 0.5514, 0.7733, 0.062], ["Be", 0.7414, 0.2455, 0.3779], ["O", 0.6435, 0.1123, 0.7747], ["La", 0.0466, 0.5032, 0.655], ["Be", 0.8456, 0.4322, 0.8229], ["O", 0.2577, 0.5289, 0.601], ["O", 0.5523, 0.9142, 0.8822], ["Be", 0.1756, 0.7454, 0.3316], ["Be", 0.2847, 0.6417, 0.6944], ["La", 0.0439, 0.0716, 0.1372], ["O", 0.2771, 0.3049, 0.0704], ["O", 0.4507, 0.4672, 0.0868], ["O", 0.2212, 0.6215, 0.3793], ["Be", 0.6581, 0.8813, 0.3241], ["Be", 0.1196, 0.1987, 0.5472], ["O", 0.5779, 0.4855, 0.8646], ["O", 0.9111, 0.996, 0.9984], ["Be", 0.0123, 0.8067, 0.1629], ["Be", 0.5722, 0.3837, 0.7789], ["O", 0.6142, 0.1846, 0.3821], ["La", 0.3827, 0.9439, 0.345], ["O", 0.9819, 0.695, 0.601], ["Be", 0.2511, 0.7181, 0.1315], ["La", 0.798, 0.7064, 0.7159], ["O", 0.2797, 0.5775, 0.1578], ["Be", 0.5164, 0.2453, 0.9405], ["Be", 0.2341, 0.8537, 0.547], ["Be", 0.2148, 0.5364, 0.27], ["O", 0.2041, 0.3384, 0.7715], ["O", 0.394, 0.6527, 0.7909], ["O", 0.1377, 0.4322, 0.231], ["O", 0.7251, 0.7687, 0.2477], ["La", 0.9858, 0.9249, 0.4941], ["O", 0.7479, 0.8455, 0.0118], ["O", 0.7002, 0.0791, 0.9932], ["Be", 0.5611, 0.4604, 0.0037], ["Be", 0.1802, 0.4288, 0.8711], ["O", 0.2287, 0.1402, 0.6318], ["Be", 0.2408, 0.0016, 0.6693], ["Be", 0.1592, 0.3147, 0.1502], ["O", 0.021, 0.2613, 0.6355], ["O", 0.4773, 0.1172, 0.9598], ["La", 0.3889, 0.9131, 0.026], ["La", 0.6712, 0.066, 0.5545], ["O", 0.1244, 0.74, 0.2031], ["La", 0.8525, 0.1117, 0.825], ["O", 0.6277, 0.6941, 0.8445], ["O", 0.2612, 0.5057, 0.9436], ["O", 0.9618, 0.5151, 0.4555], ["O", 0.5857, 0.3136, 0.036], ["O", 0.9488, 0.9061, 0.2347], ["O", 0.9068, 0.8429, 0.8244], ["O", 0.8701, 0.0662, 0.6214], ["O", 0.1833, 0.3032, 0.4689], ["Be", 0.51, 0.3755, 0.1758], ["Be", 0.6887, 0.5808, 0.9227], ["Be", 0.9647, 0.6519, 0.4742], ["O", 0.0292, 0.2835, 0.084], ["Be", 0.4802, 0.2483, 0.3848], ["O", 0.7737, 0.9133, 0.4109], ["O", 0.5602, 0.8681, 0.4259], ["La", 0.047, 0.5663, 0.059], ["O", 0.5454, 0.5426, 0.6421], ["O", 0.3401, 0.9607, 0.5605], ["O", 0.8126, 0.2484, 0.2622], ["O", 0.0559, 0.191, 0.8635], ["O", 0.6318, 0.3251, 0.6682], ["Be", 0.3162, 0.4595, 0.0625], ["Be", 0.5692, 0.4516, 0.3863], ["O", 0.8574, 0.3122, 0.9002], ["La", 0.34, 0.3415, 0.6092], ["Be", 0.3601, 0.1015, 0.5589], ["Be", 0.604, 0.5988, 0.5229], ["Be", 0.0017, 0.3044, 0.9407], ["Be", 0.7792, 0.9782, 0.0234], ["La", 0.1155, 0.8437, 0.8485]]}, "structure_after_r2scan": {"lattice_angstrom": [[11.194, -0.045, -0.221], [-0.045, 11.432, -0.057], [-0.221, -0.057, 11.275]], "sites_fractional": [["La", 0.4638, 0.8418, 0.7018], ["O", 0.4341, 0.2674, 0.2346], ["O", 0.1791, 0.9884, 0.9915], ["O", 0.8255, 0.5405, 0.9009], ["Be", 0.2577, 0.6197, 0.5036], ["O", 0.5373, 0.6008, 0.4146], ["O", 0.9553, 0.7225, 0.3827], ["La", 0.5899, 0.1288, 0.1719], ["O", 0.2947, 0.7311, 0.582], ["Be", 0.2474, 0.2248, 0.3756], ["La", 0.0024, 0.341, 0.3357], ["La", 0.4965, 0.6541, 0.2185], ["La", 0.7918, 0.35, 0.0742], ["Be", 0.5456, 0.2076, 0.7293], ["Be", 0.694, 0.8258, 0.1277], ["Be", 0.5385, 0.6043, 0.8006], ["O", 0.9103, 0.4868, 0.1871], ["O", 0.6034, 0.4308, 0.2743], ["Be", 0.324, 0.1917, 0.1739], ["Be", 0.6236, 0.8087, 0.9497], ["O", 0.1344, 0.9058, 0.634], ["O", 0.9831, 0.7744, 0.0182], ["O", 0.4601, 0.2772, 0.8336], ["O", 0.1898, 0.2049, 0.251], ["Be", 0.6662, 0.454, 0.6459], ["Be", 0.2766, 0.6349, 0.8922], ["O", 0.3745, 0.055, 0.1796], ["La", 0.7667, 0.5643, 0.3028], ["O", 0.3587, 0.1542, 0.423], ["O", 0.8236, 0.2819, 0.4834], ["O", 0.2517, 0.7339, 0.9912], ["Be", 0.9207, 0.1971, 0.5513], ["O", 0.7472, 0.6878, 0.5], ["O", 0.1713, 0.8442, 0.4101], ["La", 0.2721, 0.1515, 0.8763], ["Be", 0.6897, 0.8198, 0.4822], ["O", 0.3445, 0.8038, 0.1993], ["O", 0.6537, 0.8655, 0.6123], ["O", 0.8164, 0.4478, 0.6819], ["O", 0.0216, 0.1454, 0.4543], ["Be", 0.8145, 0.4165, 0.5346], ["Be", 0.8729, 0.814, 0.3079], ["O", 0.4695, 0.1493, 0.6255], ["O", 0.303, 0.9573, 0.7893], ["O", 0.6707, 0.5407, 0.0736], ["O", 0.1756, 0.6448, 0.7833], ["Be", 0.594, 0.0497, 0.8979], ["O", 0.681, 0.4631, 0.5013], ["Be", 0.8875, 0.8637, 0.9617], ["O", 0.7044, 0.9618, 0.1865], ["O", 0.0472, 0.426, 0.8837], ["O", 0.4611, 0.3675, 0.4429], ["Be", 0.0887, 0.2664, 0.7475], ["O", 0.5616, 0.7911, 0.0798], ["Be", 0.7381, 0.2507, 0.3718], ["O", 0.6388, 0.1129, 0.7731], ["La", 0.051, 0.5065, 0.6552], ["Be", 0.8387, 0.4286, 0.8191], ["O", 0.2609, 0.527, 0.6036], ["O", 0.5555, 0.9119, 0.8794], ["Be", 0.1071, 0.7255, 0.3466], ["Be", 0.2875, 0.6373, 0.6947], ["La", 0.0633, 0.0624, 0.1298], ["O", 0.2618, 0.2526, 0.0567], ["O", 0.4495, 0.4722, 0.1007], ["O", 0.185, 0.6051, 0.3867], ["Be", 0.6936, 0.8925, 0.3073], ["Be", 0.1214, 0.208, 0.5448], ["O", 0.5622, 0.4882, 0.8815], ["O", 0.907, 0.0014, 0.0146], ["Be", 0.0155, 0.8031, 0.1505], ["Be", 0.5432, 0.3806, 0.8082], ["O", 0.612, 0.1862, 0.3829], ["La", 0.3685, 0.9365, 0.3477], ["O", 0.9599, 0.6817, 0.6229], ["Be", 0.2445, 0.7197, 0.1393], ["La", 0.7854, 0.7199, 0.7236], ["O", 0.2897, 0.5902, 0.1751], ["Be", 0.5061, 0.2376, 0.9564], ["Be", 0.2237, 0.8433, 0.5421], ["Be", 0.2071, 0.5371, 0.2682], ["O", 0.2095, 0.3391, 0.7702], ["O", 0.3984, 0.6526, 0.7938], ["O", 0.1478, 0.4285, 0.2065], ["O", 0.7483, 0.7605, 0.242], ["La", 0.9917, 0.9473, 0.4832], ["O", 0.7546, 0.8479, 0.0046], ["O", 0.7025, 0.0863, 0.9927], ["Be", 0.5601, 0.4627, 0.0208], ["Be", 0.1854, 0.4221, 0.8746], ["O", 0.2264, 0.1338, 0.6259], ["Be", 0.2417, 0.9944, 0.6621], ["Be", 0.1574, 0.3045, 0.1354], ["O", 0.0225, 0.2766, 0.6283], ["O", 0.4776, 0.1075, 0.9692], ["La", 0.3838, 0.9078, 0.0204], ["La", 0.6613, 0.0678, 0.554], ["O", 0.1121, 0.7204, 0.1991], ["La", 0.8503, 0.0962, 0.8281], ["O", 0.6352, 0.6914, 0.8732], ["O", 0.2575, 0.5075, 0.9537], ["O", 0.9145, 0.5005, 0.4691], ["O", 0.5805, 0.3133, 0.046], ["O", 0.9646, 0.8954, 0.2363], ["O", 0.9011, 0.8744, 0.8189], ["O", 0.8613, 0.0858, 0.6129], ["O", 0.1866, 0.3051, 0.4658], ["Be", 0.5028, 0.3768, 0.1892], ["Be", 0.6996, 0.583, 0.9452], ["Be", 0.9041, 0.6556, 0.4952], ["O", 0.0195, 0.2754, 0.0756], ["Be", 0.4717, 0.2473, 0.3761], ["O", 0.794, 0.9002, 0.4128], ["O", 0.5768, 0.8747, 0.3803], ["La", 0.03, 0.5662, 0.0437], ["O", 0.6022, 0.5858, 0.6671], ["O", 0.3401, 0.9569, 0.5589], ["O", 0.8007, 0.2496, 0.2524], ["O", 0.0541, 0.1897, 0.852], ["O", 0.5925, 0.346, 0.6908], ["Be", 0.3207, 0.5019, 0.0755], ["Be", 0.5589, 0.4555, 0.4072], ["O", 0.8556, 0.3063, 0.8842], ["La", 0.359, 0.3458, 0.6048], ["Be", 0.3554, 0.1013, 0.5562], ["Be", 0.631, 0.6002, 0.524], ["Be", 0.0001, 0.2967, 0.931], ["Be", 0.7718, 0.9852, 0.0567], ["La", 0.113, 0.8398, 0.8399]]}, "run_times": ["r²SCAN and HSE06 on the channel's crystal in our DFT code (8 atoms): 8 s on 16 vCPUs (Intel Xeon).", "melt, quench and vibrations of the glass with PET-MAD, 6 runs (129 atoms): 2,774 to 3,009 s each on 4 vCPUs (AMD EPYC).", "r²SCAN relaxation of the glass in our DFT code, 6 runs (129 atoms): 213 to 464 s each on 16 vCPUs (AMD EPYC, Intel Xeon).", "levels of the glass in our DFT code, once with HSE06 and twice with dielectric-dependent PBE0, 6 runs (129 atoms): 229 to 921 s each on 16 vCPUs (AMD EPYC, Intel Xeon).", "melt and quench of the insulator on the channel with PET-MAD, 10 runs (294 atoms): 1,230 to 1,752 s each on 16 vCPUs (AMD EPYC, Intel Xeon).", "r²SCAN relaxation of the stack in our DFT code, 10 runs (390 atoms): 127 to 499 s each on 16 vCPUs (AMD EPYC, Intel Xeon)."]}